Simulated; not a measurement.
{"step": "Ti(CH3CH(CH2)CH3)Cl3* → TiCl3* + CH3CH(CH2)CH3*", "abbreviations": {"CH3CH(CH2)CH3": "isobutyl, C4H9"}, "face": "Al₃Ti(110)", "about": "Part of a network of reactions for the thermal atomic layer deposition of Al3Ti on itself. The slab was cut from the crystal at rev-vdW-DF2's lattice (a = 3.833, c = 8.610 Å), and is 8.1 Å thick, with its lowest 57% of atoms held and Al outermost. In rev-vdW-DF2 it had the lowest surface energy of 23 endings of 9 low-index faces that aren't polar, each in its smallest cell, at chemical potentials midway between those of the film's equilibria with its two neighbouring solids. In rev-vdW-DF2's tests of this slab with Cl, CO and an adatom, a finer k-mesh than the energies' moved an energy of adsorption by up to 0.03 eV (1.9%), a wider cell (where the site was the same) by 0.007 eV (0.5%), and more held layers by 0.07 eV (4.5%), where the percentages are of those energies' mean size.", "method": "Plane-wave PAW DFT in our DFT code. rev-vdW-DF2 made the structures and vibrations, from starts that learned potentials proposed, and r²SCAN+rVV10, optB88-vdW and RPBE are single points on those structures. optB88-vdW is close kin to rev-vdW-DF2, so their agreement shows little, and RPBE has no dispersion, so it binds large fragments too weakly. A star marks what is adsorbed. Each fragment is alone in its cell on a clean face, where a film that grows is crowded and rough. Energies are electronic, with no zero-point energy unless they say so. The slab is Al66Ti18, with its lowest 48 atoms held, in a cell of 1.40 nm² by 27.5 Å, with a dipole correction. Its k-mesh is 2×2 shifted for structures and 3×3 shifted for energies, which are extrapolated from a Gaussian smearing of 0.2 eV. Each energy had a search for lower electronic states. rev-vdW-DF2's also tested for a magnet, and the other methods have spin only where it found one. Wavenumbers are with the slab held still, so by the reduced mass the stretch of a bond to one of its atoms is too low, by up to about half where that atom is much the lighter. Reactants and products are each at their lowest found, and apart, from runs that aren't among those timed here. Atoms count as bonded within 1.22 times the sum of their covalent radii plus 0.1 Å, and hollows of different stacking aren't told apart.", "search": "The learned potential PET-MAD began 18 scans and 40 guesses with the bonds half made, and refined the lowest, which it also tried at 24 other places. Another learned potential climbed from 32 copies of the lowest tops. DFT tried 3 of the lowest paths, and a lower one may exist. Moves between sites and conformers are taken to be faster than the step. One calculator jumped between all these structures, which is the likely cause of any warning on its trajectory's energy.", "known_errors": ["Against 15 barriers of small molecules on Ru, Rh, Ir and NiAl, derived from measurements (three are those of functionals that match molecular beams, one of them RPBE), the mean absolute error was 0.41 eV (46% of the mean size) in rev-vdW-DF2, 0.50 (55%) in r²SCAN+rVV10, 0.35 (39%) in optB88-vdW and 0.16 (18%) in RPBE. On average rev-vdW-DF2 put the 7 from the gas 0.56 eV (77%) too low, the 5 splittings on the surface 0.29 eV (31%) too low and the 3 recombinations 0.28 eV (22%) too high. In rev-vdW-DF2, 29 differences between them of over 0.2 eV (0.87 on average) were 58% off, and 86% had the right sign. So rev-vdW-DF2 missed our pass mark (0.2 eV and 25%, with differences under 50% off and 85% right in sign). RPBE met it. Trends between faces are barely tested. No measured case had a halogen, a precursor or a large ligand, or was on Mo or a silicide.", "In all 26 whole reactions that were checked against tabulated enthalpies (of metal halides, carbonyls and RuO₄), all four methods put the way from the gaseous precursor to the film too far uphill, by a mean 1.6 to 1.9 eV a molecule (47% to 57% of the mean size). Their spread doesn't show this error, and how it's shared among the steps is unknown.", "A random 162 steps were searched again on PET-MAD alone, about three times as hard and from another seed. In rev-vdW-DF2 its top was over 0.1 eV lower (about 14% of a typical barrier) in 24, and that much higher in 11. Only 10 of the lower ones were converged saddles that lead to the products, and those were at most 0.5 eV lower.", "As a test of the program alone, VASP made r²SCAN+rVV10 single points on the same structures for 1099 steps of smaller fragments without spin. Its barriers differed from our DFT code's by a mean 0.004 eV (0.6% of their mean size), and by at most 0.03."], "outcome": "The top is a saddle that was converged on DFT's forces, with a negative curvature along its mode. DFT relaxations from its two sides gave the structures before and after it. Those could stop at 0.05 eV/Å, so either may be a shelf and no true minimum.", "top_above_the_reactants_eV": {"rev-vdW-DF2": 0.58, "r²SCAN+rVV10": 0.49, "optB88-vdW": 0.59, "RPBE": 0.46, "range": "0.13 eV, 25% of their mean size (0.10 eV without RPBE)"}, "reaction_energy_eV": {"rev-vdW-DF2": 0.29, "r²SCAN+rVV10": 0.23, "optB88-vdW": 0.26, "RPBE": -0.08, "range": "0.37 eV, 172% of their mean size (0.06 eV without RPBE)", "signs": "differ, but only by RPBE's"}, "rates": {"about": "By transition-state theory, at kT/h over the highest in free energy of the top and the two sides, with no tunnelling, diffusion or count of equivalent paths. Where two fragments meet, a constant is per site, and is to be multiplied by both coverages. The adsorbate's atoms vibrate harmonically on a rigid slab, with imaginary modes and those under 50 cm⁻¹ raised to that, which understates the entropy of what is loosely bound.", "°C": [200, 300, 400], "forward": {"rev-vdW-DF2_zero_point_change_to_the_top_eV": -0.06, "rev-vdW-DF2_prefactor_over_the_top_at_300_°C_per_s": "3.6e+13", "log10_rate_constant_per_s": {"rev-vdW-DF2": [7.9, 9.0, 9.7], "r²SCAN+rVV10": [8.9, 9.7, 10.4], "optB88-vdW": [7.9, 8.9, 9.7], "RPBE": [9.2, 10.0, 10.6], "range": [1.3, 1.1, 0.9], "range_without_RPBE": [1.0, 0.8, 0.7]}}, "backward": {"rev-vdW-DF2_zero_point_change_to_the_top_eV": -0.03, "rev-vdW-DF2_prefactor_over_the_top_at_300_°C_per_s": "2.0e+12", "log10_rate_constant_per_s": {"rev-vdW-DF2": [9.4, 9.9, 10.3], "r²SCAN+rVV10": [9.8, 10.3, 10.6], "optB88-vdW": [9.1, 9.7, 10.1], "RPBE": [6.8, 7.8, 8.5], "range": [3.0, 2.5, 2.1], "range_without_RPBE": [0.7, 0.6, 0.5]}}}, "in_rev-vdW-DF2": {"apart": {"Ti(CH3CH(CH2)CH3)Cl3*": "Ti to 4 Al and 1 Ti; C to 1 Al; Cl to 1 Al (×3)", "TiCl3*": "Ti to 4 Al and 1 Ti; Cl to 1 Al (×3)", "CH3CH(CH2)CH3*": "C to 1 Al"}, "along_the_path": {"before": {"eV_against_the_top_on_the_structures_mesh": -0.58, "parting_Ti1–C2_Å": 2.42, "bonded": "Ti to 4 Al and 1 Ti; C to 1 Al; Cl to 1 Al (×3)"}, "top": {"eV_against_the_top_on_the_structures_mesh": 0.0, "parting_Ti1–C2_Å": 3.77, "bonded": "Ti to 4 Al and 1 Ti; C to 2 Al; Cl to 1 Al (×3)"}, "after": {"eV_against_the_top_on_the_structures_mesh": -0.35, "parting_Ti1–C2_Å": 4.62, "bonded": "Ti to 4 Al and 1 Ti; C to 1 Al; Cl to 1 Al (×3)"}}, "at_the_top": {"bonds_to_the_slab_Å": {"Ti1–Ti(s)": [2.67], "Ti1–Al(s)": [2.82, 2.92, 2.95, 3.1], "C2–Al(s)": [2.23, 2.26], "Cl15–Al(s)": [2.41], "Cl16–Al(s)": [2.56], "Cl17–Al(s)": [2.42]}, "own_bonds_Å": {"C2–C5": 1.54, "C5–C7": 1.53, "C5–C11": 1.53, "Ti1–Cl15": 2.4, "Ti1–Cl16": 2.33, "Ti1–Cl17": 2.4}, "bader_charge_e": -1.9, "bader_charges_e": {"Ti1": 1.16, "C2": -0.86, "C5": 0.07, "C7": 0.01, "C11": 0.02, "Cl15": -0.75, "Cl16": -0.72, "Cl17": -0.76}, "work_function_eV": {"clean": 4.3, "with_it": 4.3}, "d_band_centre_of_the_bonded_atoms_when_clean_eV": 1.23, "moment_of_the_cell_μB": 0.36, "largest_move_of_a_slab_atom_Å": 0.12, "wavenumbers_cm-1": "66i 48 59 63 76 86 93 97 115 127 138 148 160 175 208 228 252 282 288 295 341 377 414 493 799 894 930 939 961 1034 1127 1152 1159 1291 1302 1338 1346 1368 1426 1435 1446 1450 2838 2850 2867 2914 2925 2973 2987 2993 2997", "structure_Å": "Ti1 0.00 0.00 1.44; C2 -2.94 -2.32 1.85; H3 -3.71 -1.54 2.09; H4 -2.06 -1.82 2.30; C5 -3.22 -3.64 2.60; H6 -3.68 -4.36 1.90; C7 -1.91 -4.26 3.10; H8 -2.10 -5.24 3.57; H9 -1.20 -4.41 2.27; H10 -1.43 -3.61 3.84; C11 -4.20 -3.41 3.75; H12 -4.41 -4.35 4.28; H13 -5.16 -3.01 3.38; H14 -3.80 -2.69 4.48; Cl15 1.57 1.55 2.38; Cl16 -1.85 1.07 2.37; Cl17 1.05 -1.90 2.47; Ti(s) -0.15 -0.12 -1.22; Al(s) -1.58 -2.27 0.04; Al(s) 1.26 2.11 0.06; Al(s) 1.22 -2.32 0.09; Al(s) -1.54 2.04 0.03; Al(s) -4.22 -2.25 0.01"}}, "doubts": ["Some of these results are doubtful; see the notes after them."], "notes_on_the_results": {"doubts": ["TiCl3* has a moment in r²SCAN+rVV10 that differs from rev-vdW-DF2's by over 2 μB, so that energy may include the slab's own magnetism."]}, "run_times": ["a search for a fragment's poses with the learned potential PET-MAD (101 atoms): 919 s on 16 vCPUs (AMD EPYC).", "a search for a step's saddles with the learned potential PET-MAD (101 atoms): 1,355 s on 16 vCPUs (AMD EPYC).", "rev-vdW-DF2 search for a saddle and its ends in our DFT code, with the learned potential PET-MAD choosing the steps (101 atoms): 6,088 s on 16 vCPUs (Intel Xeon).", "rev-vdW-DF2 relaxation of a slab in our DFT code (84 atoms): 22 s on 16 vCPUs (AMD EPYC).", "rev-vdW-DF2 single point on a slab in our DFT code, with a search for lower electronic states, 2 runs (84 atoms): 15 to 220 s each on 16 vCPUs (AMD EPYC).", "r²SCAN+rVV10 single point on a slab in our DFT code, with a search for lower electronic states (84 atoms): 85 s on 16 vCPUs (AMD EPYC).", "optB88-vdW single point on a slab in our DFT code, with a search for lower electronic states (84 atoms): 29 s on 16 vCPUs (AMD EPYC).", "RPBE single point on a slab in our DFT code, with a search for lower electronic states (84 atoms): 21 s on 16 vCPUs (AMD EPYC).", "searches for saddles and their ends with a learned potential, and not DFT (101 atoms): 33 s on one shared H100.", "rev-vdW-DF2 single point on a slab in our DFT code, with a search for lower electronic states (101 atoms): 306 s on 32 vCPUs (Intel Xeon).", "r²SCAN+rVV10 single point on a slab in our DFT code, with a search for lower electronic states (101 atoms): 1,218 s on 32 vCPUs (Intel Xeon).", "optB88-vdW single point on a slab in our DFT code, with a search for lower electronic states (101 atoms): 216 s on 32 vCPUs (Intel Xeon).", "RPBE single point on a slab in our DFT code, with a search for lower electronic states (101 atoms): 197 s on 32 vCPUs (Intel Xeon).", "rev-vdW-DF2 force constants of an adsorbate by finite differences in our DFT code, 3 runs (101 atoms): 650 to 1,155 s each on 16 vCPUs (AMD EPYC, Intel Xeon)."]}